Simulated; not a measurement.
{"material": "phosphorene on MoSeS", "family": "stacked monolayers of unlike semiconductors", "design": {"first": "MoSeS", "second": "phosphorene"}, "what": "The band offsets of one monolayer on another. The barrier for an electron is the second sheet's conduction edge less the first's, and for a hole the first's valence edge less the second's. Where a sheet's two faces are of different elements, the one named last faces the other sheet. A polar sheet's free structure may be given either way up. No sheet's stability was tested. Structures are Cartesian, in Å.", "method": "Each free sheet is relaxed in r²SCAN+rVV10 within its structure type, after a rough relaxation in PBEsol. Its band edges against the vacuum are HSE06's, with r²SCAN's shift by spin–orbit coupling. A slightly strained common cell, relaxed in r²SCAN+rVV10, adds the dipole that joining makes. It stands for a twisted or incommensurate stack, on which the spacing and binding depend. The sheets' mixing of states and screening of each other are left out, as are excitons, and an alloy is one ordered cell. All is in VASP, without spin polarisation.", "check_against_measurements": {"summary": "No barrier for electrons was scored against a measurement in this family. Five between dichalcogenides of Mo, W or Pt were missed by 0.07 eV on average (Baranowski 2017, Li 2021, Catanzaro 2023, Zhao 2024, Zhang 2025). The one that was found for another sheet, from MoS₂ into BN, is converted from two measurements for holes that disagree (Xing 2020, Huberich 2026), and the calculation is 1.3 eV under their mean. The barrier for holes failed its check, mostly through doubtful measurements that it missed by up to 2.8 eV, as from WSe₂ into SnS₂ (Zribi 2019). It was 0.4 to 0.5 eV too small into BN from three dichalcogenides (Ulstrup 2019, Sushko 2020, Magorrian 2022), and 0.4 too large from MoSe₂ into PbI₂ (Xiao 2020). From WS₂ into GaS it is 0.97 eV, against 0.58 for stoichiometric GaS and 0.92 for a sulphur-poor film (Lu 2021). The least change below is a guess from those misses. No binding energy was checked.", "properties": {"barrier for electrons": {"bar": "unchecked", "least_change_taken_as_resolved": "0.6 eV"}}, "failed": {"barrier for holes": "an error in a change of 1.12 eV, against a bar of 0.35 and 1.07 for predicting no change, mostly through three doubtful measurements among nine"}}, "caution": "Some of these results are doubtful; see the notes after them.", "first": {"name": "MoSeS", "formula": "MoSeS", "structure_type": "trigonal prisms, like MoS₂", "edges_against_the_facing_vacuum_eV": {"r2SCAN": {"valence": -6.197, "conduction": -4.538}, "HSE06": {"valence": -6.444, "conduction": -4.41}, "HSE06_with_spin_orbit_shift": {"valence": -6.354, "conduction": -4.416}}, "edges_in_this_cell's_zone": ["K", "K"], "gap_eV": 1.938, "least_direct_gap_eV": 1.938, "vacuum_rise_from_far_to_facing_side_eV": 0.748, "before_relaxing": {"symbols": ["S", "Mo", "Se"], "cell": [[3.1571, 0.0, 0.0], [-1.57855, 2.734129, 0.0], [0.0, 0.0, 17.374148]], "positions": [[-0.0, 1.822753, 7.0], [0.0, 0.0, 8.576602], [-0.0, 1.822753, 10.374148]]}, "relaxed": {"symbols": ["S", "Mo", "Se"], "cell": [[3.239897, 0.0, 0.0], [-1.619949, 2.805833, 0.0], [0.0, 0.0, 17.215508]], "positions": [[-0.0, 1.870555, 7.0], [-0.0, 0.0, 8.522285], [-0.0, 1.870555, 10.215508]]}}, "second": {"name": "phosphorene", "formula": "P", "structure_type": "puckered, like black phosphorus", "edges_against_the_facing_vacuum_eV": {"r2SCAN": {"valence": -5.189, "conduction": -4.121}, "HSE06": {"valence": -5.442, "conduction": -3.887}, "HSE06_with_spin_orbit_shift": {"valence": -5.441, "conduction": -3.887}}, "edges_in_this_cell's_zone": ["0.09 Å⁻¹ from Γ", "Γ"], "gap_eV": 1.554, "least_direct_gap_eV": 1.555, "vacuum_rise_from_far_to_facing_side_eV": 0.0, "before_relaxing": {"symbols": ["P", "P", "P", "P"], "cell": [[3.2956, 0.0, 0.0], [0.0, 4.5368, 0.0], [0.0, 0.0, 16.0972]], "positions": [[0.0, 0.362944, 9.0972], [1.6478, 1.905456, 9.0972], [1.6478, 2.631344, 7.0], [0.0, -0.362944, 7.0]]}, "relaxed": {"symbols": ["P", "P", "P", "P"], "cell": [[3.280529, 0.0, 0.0], [0.0, 4.582374, 0.0], [0.0, 0.0, 16.082284]], "positions": [[0.0, 0.414175, 9.082284], [1.640265, 1.877012, 9.082284], [1.640265, 2.705361, 7.0], [0.0, 4.168199, 7.0]]}}, "alignment": "type II, with electrons in MoSeS and holes in phosphorene, 1.06 eV apart", "barriers_from_first_into_second_eV": {"electron": 0.495, "hole": -0.879}, "stack": {"principal_strains": [[0.0031, -0.0069], [0.007, -0.003]], "spacing_A": 3.387, "rigid_binding_meV_per_A2": 18.79, "rise_of_second_sheet_by_the_dipole_eV": -0.034, "before_relaxing": {"symbols": ["S", "Mo", "Se", "S", "Mo", "Se", "S", "Mo", "Se", "S", "Mo", "Se", "S", "Mo", "Se", "S", "Mo", "Se", "S", "Mo", "Se", "S", "Mo", "Se", "S", "Mo", "Se", "S", "Mo", "Se", "P", "P", "P", "P", "P", "P", "P", "P", "P", "P", "P", "P", "P", "P", "P", "P", "P", "P", "P", "P", "P", "P", "P", "P"], "cell": [[5.623648, 0.0, 0.0], [0.09346, 16.102614, 0.0], [0.0, 0.0, 22.708792]], "positions": [[3.823866, 12.882091, 10.215508], [2.895938, 14.492352, 8.693223], [3.823866, 12.882091, 7.0], [1.002696, 11.27183, 10.215508], [0.074768, 12.882091, 8.693223], [1.002696, 11.27183, 7.0], [3.805174, 9.661568, 10.215508], [2.877246, 11.271829, 8.693223], [3.805174, 9.661568, 7.0], [0.984004, 8.051307, 10.215508], [0.056076, 9.661568, 8.693223], [0.984004, 8.051307, 7.0], [3.786482, 6.441046, 10.215508], [2.858554, 8.051307, 8.693223], [3.786482, 6.441046, 7.0], [0.965312, 4.830784, 10.215508], [0.037384, 6.441045, 8.693223], [0.965312, 4.830784, 7.0], [3.76779, 3.220523, 10.215508], [2.839862, 4.830784, 8.693223], [3.76779, 3.220523, 7.0], [0.94662, 1.610261, 10.215508], [0.018692, 3.220523, 8.693223], [0.94662, 1.610261, 7.0], [3.749098, 0.0, 10.215508], [2.82117, 1.610261, 8.693223], [3.749098, 0.0, 7.0], [1.021388, 14.492352, 10.215508], [0.0, 0.0, 8.693223], [1.021388, 14.492352, 7.0], [4.474434, 13.346274, 13.626508], [4.721227, 11.147646, 13.626508], [5.396131, 10.662505, 15.708792], [1.909404, 11.147646, 15.708792], [2.584308, 10.662505, 13.626508], [2.831102, 8.463877, 13.626508], [3.506005, 7.978736, 15.708792], [5.642926, 8.463878, 15.708792], [0.694182, 7.978736, 13.626508], [0.940976, 5.780108, 13.626508], [1.615879, 5.294967, 15.708792], [3.7528, 5.780109, 15.708792], [4.427704, 5.294967, 13.626508], [4.674497, 3.096339, 13.626508], [5.349401, 2.611198, 15.708792], [1.862674, 3.09634, 15.708792], [2.537578, 2.611198, 13.626508], [2.784371, 0.41257, 13.626508], [3.552735, 16.030043, 15.708792], [5.596196, 0.412571, 15.708792], [0.740912, 16.030043, 13.626508], [0.987706, 13.831415, 13.626508], [1.662609, 13.346274, 15.708792], [3.79953, 13.831415, 15.708792]]}, "relaxed": {"symbols": ["S", "Mo", "Se", "S", "Mo", "Se", "S", "Mo", "Se", "S", "Mo", "Se", "S", "Mo", "Se", "S", "Mo", "Se", "S", "Mo", "Se", "S", "Mo", "Se", "S", "Mo", "Se", "S", "Mo", "Se", "P", "P", "P", "P", "P", "P", "P", "P", "P", "P", "P", "P", "P", "P", "P", "P", "P", "P", "P", "P", "P", "P", "P", "P"], "cell": [[5.623648, 0.0, 0.0], [0.09346, 16.102614, 0.0], [0.0, 0.0, 22.697366]], "positions": [[3.822245, 12.876582, 10.217897], [2.894555, 14.493877, 8.696331], [3.824392, 12.881644, 7.00029], [1.003016, 11.274682, 10.224097], [0.072161, 12.883821, 8.696652], [1.002737, 11.272551, 7.000665], [3.804942, 9.661687, 10.222387], [2.874195, 11.272314, 8.695454], [3.806189, 9.660946, 7.000011], [0.988453, 8.050873, 10.214618], [0.054064, 9.66508, 8.697113], [0.984072, 8.051251, 7.000439], [3.78622, 6.444439, 10.222642], [2.85759, 8.053557, 8.694235], [3.787426, 6.441771, 7.000069], [0.964295, 4.824696, 10.219335], [0.035072, 6.441468, 8.696883], [0.965654, 4.830469, 7.000259], [3.768355, 3.224009, 10.217655], [2.83734, 4.834232, 8.696485], [3.767681, 3.221155, 7.000724], [0.946173, 1.610226, 10.224875], [5.63999, 3.22116, 8.695097], [0.947643, 1.609531, 7.000037], [3.75338, -0.001004, 10.219061], [2.818407, 1.611952, 8.697492], [3.749146, 7.6e-05, 7.000273], [1.02103, 14.496135, 10.217003], [-0.00145, 0.003175, 8.694482], [1.022255, 14.493116, 7.0], [4.472264, 13.344663, 13.610725], [4.726117, 11.152425, 13.603616], [5.39436, 10.656467, 15.691424], [1.911738, 11.152614, 15.691022], [2.580929, 10.6573, 13.602301], [2.834648, 8.465788, 13.603308], [3.503835, 7.971907, 15.690884], [5.645659, 8.469106, 15.697366], [0.685055, 7.975993, 13.614923], [0.94714, 5.787488, 13.610802], [1.614336, 5.288554, 15.694175], [3.755194, 5.785192, 15.691996], [4.425797, 5.286813, 13.605838], [4.683508, 3.097473, 13.607286], [5.34723, 2.604023, 15.692175], [1.866014, 3.101927, 15.691596], [2.532875, 2.607092, 13.603617], [2.785881, 0.417258, 13.609667], [3.550609, 16.022455, 15.694108], [5.598344, 0.416265, 15.690995], [0.734982, 16.023767, 13.602955], [0.995638, 13.830458, 13.611563], [1.661213, 13.339621, 15.695581], [3.802895, 13.836528, 15.695729]]}}, "notes_on_the_results": {"warnings": ["One barrier is too near zero for this method to settle the type of alignment."]}, "run_times": ["r²SCAN+rVV10 relaxation of a free sheet in VASP, on 10×10 k-points (3 atoms): 259 s on 16 vCPUs (AMD EPYC).", "r²SCAN and HSE06 bands of a free sheet in VASP, on 18×18 k-points (3 atoms): 279 s on 16 vCPUs (Intel Xeon).", "r²SCAN bands of a free sheet with spin–orbit coupling in VASP, on 36×36 k-points (3 atoms): 435 s on 16 vCPUs (Intel Xeon).", "r²SCAN+rVV10 relaxation of a free sheet in VASP, on 10×7 k-points (4 atoms): 327 s on 16 vCPUs (Intel Xeon).", "r²SCAN and HSE06 bands of a free sheet in VASP, on 14×10 k-points (4 atoms): 232 s on 16 vCPUs (AMD EPYC).", "r²SCAN bands of a free sheet with spin–orbit coupling in VASP, on 42×30 k-points (4 atoms): 852 s on 16 vCPUs (AMD EPYC).", "r²SCAN+rVV10 search for the stack's spacing in VASP, on 4×2 k-points (54 atoms): 720 s on 16 vCPUs (Intel Xeon).", "r²SCAN+rVV10 relaxation of the stack in VASP, on 4×2 k-points (54 atoms): 1,297 s on 16 vCPUs (Intel Xeon).", "r²SCAN+rVV10 energy and dipole of the stack in VASP, on 4×2 k-points (54 atoms): 1,327 s on 16 vCPUs (AMD EPYC).", "r²SCAN+rVV10 energy and dipole of the stack's lower sheet in VASP, on 4×2 k-points (30 atoms): 787 s on 16 vCPUs (AMD EPYC).", "r²SCAN+rVV10 energy and dipole of the stack's upper sheet in VASP, on 4×2 k-points (24 atoms): 317 s on 16 vCPUs (AMD EPYC)."]}